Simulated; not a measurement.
{"formula": "SrSnTeO6", "space_group": "P312", "property": "point defect", "of": {"defect": "Sn vacancy"}, "method": {"name": "r²SCAN supercell at one k-point, searched from several starting structures in PBEsol, corrected for its size, and set against HSE06's band edges", "program": "VASP 6.6.1, with our DFT code for the band edges and the permittivity, and pydefect 0.10.1 for the correction", "known_error": "This sort of defect wasn't checked systematically, but donors' levels deeper than 0.1 eV were 0.4 eV from measured ones on average, and anion vacancies' 0.6 eV, and localised holes were up to 0.8 eV too deep; formation energies were 0.5 eV off for Schottky and Frenkel pairs, nearly all in halides, and a like calculation of neutral oxygen vacancies was 0.8 eV off."}, "notes": ["Charges from +4 to −4 were calculated, in a supercell of 72 atoms whose images lie 10.6 Å apart. There, at one mean-value k-point, away from Γ, VASP relaxed 65 defect structures with PBEsol, and then, with r²SCAN, the best at each charge that the defect held. A relaxation stops, often at its first step in the second functional, once it is predicted to gain under 4 meV more in the first or 8 meV in the second, and that gain is counted. One that runs out of steps may have up to 50 meV left. The size correction (after Kumagai and Oba) uses a static permittivity of 7.1 to 9.5 by axis.", "At a charge of −2 or above, the vacancy's holes can bond the anions around it in many ways. So further starting structures brought those anions together, or moved one towards the empty site. The most promising new structures, if any, were also relaxed in r²SCAN, and count where it finds them clearly lower. A still lower one isn't ruled out.", "O₂ is taken as no richer than at 1000 K and 1 bar, and all else is at 0 K.", "The remaining notes are on the crystal's structure and ground state.", "The gap in r²SCAN is typically 20 to 30% too narrow, by our tests."], "caution": "Some of these results are doubtful; see the notes after them.", "values": {"host_band_gap_eV": 4.59, "stable_charges": null, "transition_levels": [{"charges": "+2/+1", "above_valence_band_eV": null, "below_conduction_band_eV": null}, {"charges": "+1/0", "above_valence_band_eV": 1.72, "below_conduction_band_eV": 2.87}, {"charges": "0/-1", "above_valence_band_eV": 2.62, "below_conduction_band_eV": 1.97}, {"charges": "-1/-2", "above_valence_band_eV": 3.05, "below_conduction_band_eV": 1.55}, {"charges": "-2/-3", "above_valence_band_eV": null, "below_conduction_band_eV": null}, {"charges": "-3/-4", "above_valence_band_eV": 4.53, "below_conduction_band_eV": 0.06, "kind": "hole localised at the defect"}], "formation_energy_with_fermi_level_at_valence_band_top_eV": {"+2": null, "+1": 5.23, "0": 6.95, "-1": 9.57, "-2": 12.62, "-3": 15.81, "-4": 20.34}, "formation_energy_with_fermi_level_in_mid_gap_eV": 6.95, "growth_for_these_energies": {"favours_the_defect": "most", "chemical_potentials_from_elements_at_0_K_eV": {"Sn": -3.66}, "in_equilibrium_with": ["O₂ gas at 1000 K and 1 bar", "solid SrTeO₄ from the Materials Project"]}, "opposite_growth": {"chemical_potentials_from_elements_at_0_K_eV": {"Sn": -2.62}, "in_equilibrium_with": ["solid SnO₂ from the Materials Project", "solid SrSnO₃ from the Materials Project", "solid Sr₃Te₄O₁₁ from the Materials Project"], "adds_to_formation_energy_eV": 1.03}, "unpaired_electrons": {"+2": 0, "+1": 1, "0": 0, "-1": 1, "-2": 0, "-3": 1, "-4": 0}, "capture_of_a_carrier": {"charge_before": -1, "captures": "hole", "zero_phonon_line_eV": 2.62, "relaxation_energy_eV": 1.56, "mean_phonon_energy_meV": null, "huang_rhys_factor": null, "classical_barrier_to_nonradiative_capture_eV": null, "emission_peak_if_radiative_eV": 1.06, "emission_width_at_300_K_eV": 0.7}}, "structure": {"cell": {"a": 5.319, "c": 5.368}, "sites": [["Sr", "1a", 0, 0, 0], ["Sn", "1d", "1/3", "2/3", 0.5], ["Te", "1f", "2/3", "1/3", 0.5], ["O", "6l", 0.3847, 0.0186, 0.705]], "relaxed_in": "r²SCAN", "starting_structure": "a calculated one, made by putting other elements into a structure from the Materials Project or the Crystallography Open Database and relaxing it with the learned potential PET-OMat"}, "ground_state": {"method": "r²SCAN", "program": "our DFT code", "energy_above_hull_meV_per_atom": 0, "magnetic_order": "none"}, "notes_on_the_results": {"notes": ["Aligned by the mean electrostatic potential, HSE06's valence-band top lies 0.84 eV below r²SCAN's, and its conduction-band bottom 0.29 eV above r²SCAN's, whose gap is 3.46 eV with the supercell's settings. These values leave out spin–orbit coupling, which hardly changes the ground state's gap. Unless it is said below, a deep level stays put while those edges move, so its depth changes by that edge's shift.", "The level (−2/−3) isn't settled, since if the localised hole comes out too deep, it comes out too near the valence band. The crossing (−2/−4) doesn't depend on that, and lies 3.86 eV above the valence-band top. At the level (−3/−4) the hole is localised on a single O (one with 1 Sr and 1 Te neighbours). Its energy is taken from the orbital that it empties, in the distorted cell with that orbital filled, since r²SCAN would spread it out, and moves with the valence-band top from r²SCAN to HSE06.", "At a charge of −4, its 6 nearest O (at first 2.07 Å away) move about 0.15 Å outwards. At a charge of −2, its 6 nearest O (at first 2.07 Å away) move by up to 0.3 Å outwards and 0.3 Å inwards, and two O have formed a bond of 1.47 Å. At a charge of −1, with one unpaired electron and 91% of the atoms' spin on four O, its 6 nearest O (at first 2.07 Å away) move by up to 0.3 Å outwards and 0.4 Å inwards, and two O have formed a bond of 1.39 Å. At a charge of 0, one O atom nearby moves 1.9 Å, into the empty site, and then has 2 O at 1.44 to 1.53 Å. At a charge of +1, with one unpaired electron and 88% of the atoms' spin on three O, one O atom nearby moves 2.6 Å, into the empty site, and then has 2 O at 1.45 Å. At a charge of −3 the defect has the localised hole. 76% of its orbital is on one O, with 18% in all on two more O nearby. The first O's bond to Te, of 1.83 Å, lengthens by 0.08 Å, and its bond to Sr, of 2.31 Å, lengthens by 0.16 Å.", "At a charge of −1 the defect can capture a hole from the valence-band top, which frees 2.62 eV. The atoms then rearrange, by 12.9 amu^½ Å in mass-weighted distance, and give 1.56 eV to phonons, so the emission peaks at 1.06 eV. Of that relaxation, 0.36 eV is the correction for the cell's size, mostly for the ions' polarisation beyond it. The motion and its forces are only those within the cell. An atom moves by 1.5 Å or more, so that distance is too long if a like site lies nearer. By the forces that set off that motion, the phonons' mean energy is 27 meV, and so the Huang–Rhys factor is 58. That makes the band 0.48 eV wide at half its height in the cold, and 0.70 eV at 300 K. The two states' parabolas cross 0.18 eV up, which is the classical barrier to capture without light. Any error in HSE06's gap passes into these energies. One pair of parabolas doesn't describe so long a move, so the phonons' energy, the Huang–Rhys factor and the barrier can't be trusted. The hole is taken from its band's edge, though by this method it first traps itself in this crystal, by 0.77 eV, which would lower the zero-phonon line by as much. In our tests in GaN, this method's emission peaks were 0.15 to 0.9 eV too low.", "At a charge of +3, but for the move of the valence-band top to HSE06's, holes are bound hardly more deeply than in the perfect crystal, if at all, and may lie on the host. So that charge isn't counted. The closed shell at a charge of +2 came out unstable beside a stable open one, from whose structure it wasn't started. So a lower form or spin of it may have been missed, and its energy and levels aren't settled. With the Fermi level at the valence-band top, Te on Sn's site and a distant vacancy of Te together cost 3.0 eV less, so there this vacancy may turn into such a pair. By this method a hole also traps itself in the perfect crystal, by 0.77 eV, so no more than the rest of its depth binds it to the defect. Whether a charge more positive than +2 is stable isn't known, since that turns on an energy that this method can't give.", "These numbers aren't settled, and are only for information. The charges that came out stable are +3, +1, 0, −1, −2, −3 and −4. With the Fermi level at the valence-band top, the formation energy came out at 5.17 eV at a charge of +4, 4.14 eV at +3 and 4.89 eV at +2. Counted from the valence-band top, the runs put the level (+3/+1) at 0.55 eV and the level (−2/−3) at 3.19 eV.", "The size correction reaches 5.4 eV, so the energy at a charge of −2 and −4 is less sure. The level (−3/−4) lies so near the conduction-band bottom that the charge −4 may not be stable. By this method, the last electron at a charge of −4 is bound hardly more deeply, if at all, than one that traps itself in the perfect crystal, which gains perhaps 0.21 eV with its self-interaction avoided. So it may belong or pass to the host, and that charge may not be stable. The charge −2 is stable by only 0.07 eV, which is within this method's error, so it may not be stable at all. Its structure at a charge of +2 isn't described here, and may differ by bonds that are broken or made. Only the nearest neighbours are listed, so longer bonds may be left out. HSE06 often makes so wide a gap too narrow, by a few tenths of an eV or, in the widest, by over 2 eV, so levels may lie further from one edge or both than is given, and one just inside the true gap may be missed. The edges' error also passes into the formation energies of charged states, and of those with a shallow or localised carrier."]}, "run_times": {"this_property": ["Our DFT code, r²SCAN single point (9 atoms, 81 k-points): 8 s on 4 vCPUs (AMD EPYC).", "Our DFT code, HSE06 single point with band energies (9 atoms, 4×4×4 k-mesh, bands at 1 k-point): 14 s on 16 vCPUs (Intel Xeon).", "Our DFT code, r²SCAN single point with band energies (9 atoms, 6×6×6 k-mesh, bands at 4 k-points): 16 s on 4 vCPUs (Intel Xeon Platinum 8259CL).", "Our DFT code, r²SCAN DFPT Γ-point phonons, permittivity and Born charges with their ground state (9 atoms, 81 k-points, further k-points of its own for the field's response): 53 s on 4 vCPUs (Intel Xeon 6975P-C).", "pydefect, finite-size charge corrections, 70 runs: 2 to 4 s each on 4 vCPUs, summing to 2.8 min.", "Its runs, timed or not, include those on the perfect crystal, and any on an element, but not those behind its hull of competing phases."]}}